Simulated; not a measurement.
{"formula": "RbTlCdCl6", "space_group": "P312", "property": "spin–orbit splittings at the band edges", "method": {"name": "r²SCAN with spin–orbit coupling", "program": "dft", "known_error": "In our tests on 11 semiconductors with no atom heavier than tellurium, r²SCAN's split-off energies were typically 5% under the measured ones (in Carrier and Wei, arXiv:cond-mat/0403409), while its gaps are usually too narrow, and its spin splittings have had only one test against measurement (Sakano et al., arXiv:1205.3005)."}, "notes": ["The bands, and so the gap, were made self-consistent with spin–orbit coupling, with no atom moved.", "Coordinates of k are in the reciprocal axes of the conventional cell.", "The remaining notes are on the crystal's structure and ground state.", "The gap of a halide in r²SCAN+rVV10 is typically 25 to 35% too narrow, by our tests."], "structure": {"cell": {"a": 6.77, "c": 7.071}, "sites": [["Rb", "1a", 0, 0, 0], ["Tl", "1d", "1/3", "2/3", 0.5], ["Cd", "1f", "2/3", "1/3", 0.5], ["Cl", "6l", 0.0026, 0.3736, 0.2864]], "relaxed_in": "r²SCAN+rVV10", "starting_structure": "a calculated one from the Alexandria database"}, "values": {"r²SCAN_gap_without_the_coupling_eV": 2.86, "r²SCAN_gap_with_the_coupling_eV": 2.86, "valence_top_at": "near k = (0, 0, 0.33)", "conduction_bottom_at": "Γ", "valence_spin_splitting_meV": 19, "valence_spin_splitting_coefficient_α_eV_Å": 0.07, "conduction_spin_splitting_meV": 0, "conduction_spin_splitting_coefficient_α_eV_Å": "under 0.05"}, "ground_state": {"method": "r²SCAN+rVV10", "program": "dft", "energy_above_hull_meV_per_atom": 16, "magnetic_order": "none"}, "notes_on_the_results": {"notes": ["Without the coupling, neither edge is a threefold level that lies clear of the other bands, so no split-off energy is given.", "Spins at the valence edge: the band's two branches lie 19 meV apart. The edge lies 0.148 Å⁻¹ from A, where time reversal makes them meet, and 4.6 meV higher than the band there. Near A they part by 2αk, with a linear coefficient α of 0.07 eV Å along [0 0 1] and next to nothing across it. The spins keep mostly to one axis, along [0 0 1]. Their component along it makes up 100% of their squared length, with each direction of k weighted by its splitting squared. Rashba's pattern makes up 0% of the spins' squared length, with the same weights.", "Spins at the conduction edge: the band's two branches lie within 1 meV of each other. Near Γ they have no splitting that is linear in k, or one with a coefficient under 0.05 eV Å."]}, "run_times": {"this_property": ["r²SCAN single point, 2 runs (9 atoms): 17 s (4×4×4 k-mesh) and 18 s (150 k-points) on 4 vCPUs.", "r²SCAN single point with band energies, 2 runs (9 atoms, 4×4×4 k-mesh): 22 s (bands at 21 k-points) and 25 s (bands at 35 k-points) on 4 vCPUs (Intel Xeon).", "r²SCAN+SOC single point with band energies (9 atoms, 4×4×4 k-mesh, with a search for the band edges over many further k-points): 52 s on 16 vCPUs (Intel Xeon).", "Together these used 19 vCPU-minutes."]}}